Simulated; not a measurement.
{"formula": "Sr2CaIn2As4", "space_group": "C2/m", "property": "band gap", "method": {"name": "HSE06, without phonons or spin–orbit coupling, but for the values that name the coupling", "program": "dft", "known_error": "In our tests on 27 semiconductors to which it gave under 1 eV, HSE06 missed the measured gap by 0.2 eV on average."}, "notes": ["HSE06's band edges were sought on its k-mesh, at points where the ground state's bands lie at or near their edges, and where its own levels pointed to a narrower gap. So a place that symmetry doesn't fix is usually taken from those bands, and is only rough.", "Coordinates of k are in the reciprocal axes of the conventional cell."], "values": {"band_gap_eV": 0.73, "gap_type": "indirect", "valence_top_at": "near k = (1, 0.1, 0)", "conduction_bottom_at": "zone-boundary point k = (1, 0, −0.5)", "least_direct_gap_eV": 0.93, "least_direct_gap_at": "zone-boundary point k = (1, 0, −0.5)", "band_gap_with_spin_orbit_eV": 0.73}, "structure": {"cell": {"a": 16.069, "b": 4.22, "c": 7.514, "beta": 108.08}, "sites": [["Sr", "4i", 0.1218, 0, 0.5473], ["Ca", "2a", 0, 0, 0], ["In", "4i", 0.3331, 0, 0.0019], ["As", "4i", 0.2174, 0, 0.2253], ["As", "4i", 0.4797, 0, 0.2697]], "relaxed_in": "r²SCAN+rVV10", "starting_structure": "a calculated one from the Alexandria database"}, "ground_state": {"method": "r²SCAN+rVV10", "program": "dft", "energy_above_hull_meV_per_atom": 60, "band_gap_eV": 0.46, "magnetic_order": "none"}, "notes_on_the_results": {"notes": ["Spin–orbit coupling doesn't change the gap in r²SCAN on this structure, and so is taken not to change HSE06's."]}, "run_times": {"this_property": ["HSE06 single point with band energies (9 atoms, 80 k-points, bands at 5 k-points): 40 s on 16 vCPUs (AMD EPYC).", "r²SCAN single point, 2 runs (9 atoms): 10 s (36 k-points) and 23 s (160 k-points) on 4 vCPUs (AMD EPYC).", "r²SCAN single point with band energies (9 atoms, 96 k-points, bands at 178 k-points): 14 s on 16 vCPUs (AMD EPYC).", "r²SCAN single point with band energies, 2 runs (9 atoms, 96 k-points): 20 s (bands at 15 k-points) and 24 s (bands at 42 k-points) on 4 vCPUs (AMD EPYC).", "r²SCAN+SOC single point with band energies (9 atoms, 80 k-points, with a search for the band edges over many further k-points): 17 s on 16 vCPUs (AMD EPYC).", "Together these used 24 vCPU-minutes.", "Of these, the runs added for a study of the band edges with spin–orbit coupling (methods run: r²SCAN, r²SCAN+SOC) used 13 vCPU-minutes.", "A calculation may also rest on runs that weren't added for it."]}}